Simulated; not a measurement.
{"formula": "MgZn3O4", "space_group": "Cm", "property": "point defect", "of": {"defect": "interstitial Zn"}, "method": {"name": "HSE06 supercell at one k-point, with the atoms held where r²SCAN left them after a search in PBEsol, and corrected for its size", "program": "VASP 6.6.1, with our DFT code for the band gap and the permittivities, and pydefect 0.10.1 for the correction", "known_error": "This sort of defect wasn't checked systematically, but donors' levels deeper than 0.1 eV were 0.3 eV from measured ones on average, and anion vacancies' 0.5 eV."}, "notes": ["Charges from +2 to 0 were calculated, in a supercell of 72 atoms whose images lie 9.8 Å apart. There, at one mean-value k-point, away from Γ, VASP relaxed six defect structures with PBEsol, and then, with r²SCAN, the best at each charge that the defect held. A relaxation stops, often at its first step in the second functional, once it is predicted to gain under 4 meV more in the first or 8 meV in the second, and that gain is counted. One that runs out of steps may have up to 50 meV left. The size correction (after Kumagai and Oba) uses a static permittivity of 7.6 to 8.6 by axis.", "Each charge's spin was chosen in PBEsol, at a k-point that splits degenerate levels, so a higher one may be the true one. Only its likeliest places were calculated, so a lower one may have been missed. Only the nearest neighbours are listed, so longer bonds may be left out.", "The remaining notes are on the crystal's structure and ground state.", "The gap of an oxide of Zn, Cd, In or tetravalent Sn in r²SCAN is often half the real one."], "caution": "Some of these results are doubtful; see the notes after them.", "values": {"host_band_gap_eV": 3.08, "stable_charges": [2, 1, 0], "further_charges_may_be_stable": true, "transition_levels": [{"charges": "+2/+1", "above_valence_band_eV": null, "below_conduction_band_eV": null}, {"charges": "+1/0", "above_valence_band_eV": null, "below_conduction_band_eV": null}]}, "structure": {"cell": {"a": 11.784, "b": 3.25, "c": 5.609, "beta": 118.43}, "sites": [["Mg", "2a", 0, 0, 0], ["Zn", "2a", 0.2474, 0, 0.9094], ["Zn", "2a", 0.4985, 0, 0.495], ["Zn", "2a", 0.7481, 0, 0.4147], ["O", "2a", 0.0565, 0, 0.7219], ["O", "2a", 0.3064, 0, 0.3042], ["O", "2a", 0.5571, 0, 0.2204], ["O", "2a", 0.8096, 0, 0.8084]], "relaxed_in": "r²SCAN", "starting_structure": "a calculated one from the Materials Project"}, "ground_state": {"method": "r²SCAN", "program": "our DFT code", "energy_above_hull_meV_per_atom": 25, "magnetic_order": "none"}, "notes_on_the_results": {"notes": ["VASP then ran HSE06 on two of the defect's structures and on the perfect cell, with the atoms held. Those are the states that were stable in r²SCAN or might become so, and the hybrid hasn't tested any other charge. The valence-band top is the perfect cell's highest level, moved by r²SCAN's step from its k-point to the true top, and the gap of 3.1 eV is HSE06's by our DFT code.", "A carrier is widely spread in the hybrid. In so small a cell its exchange with itself and the size correction then make its level too deep, so that isn't settled.", "As the Fermi level rises through the gap, the defect's charge goes from +2 to +1, then 0. (+2/+1) isn't settled, and came out 2.87 eV above the valence-band top and 0.20 eV below the conduction-band bottom. (+1/0) isn't settled: at a charge of 0, a further electron may well be held like the one before it, but this method can't show by how much. It isn't known whether the defect can turn negative.", "Counting from the valence-band top, the study from r²SCAN's energies, in the same gap, has (+2/+1) shallow, about 0.22 eV from the conduction-band bottom by a hydrogen-like model; (+1/0) shallow, about 0.054 eV from the conduction-band bottom by a hydrogen-like model.", "At a charge of +2, it has 6 O at 2.06 to 2.28 Å and 3 Zn at 2.38 to 2.41 Å. At a charge of +1, with one unpaired electron, it has 6 O at 2.07 to 2.29 Å and 3 Zn at 2.37 to 2.41 Å.", "At a charge of +1 a carrier has a wide orbital, which in so small a cell gains up to 0.15 eV too much by exchange with itself, so it may be bound that much less.", "HSE06 often makes so wide a gap too narrow, by a few tenths of an eV or, in the widest, by over 2 eV, so levels may lie further from one edge or both than is given, and one just inside the true gap may be missed."]}, "run_times": {"this_property": ["Our DFT code, r²SCAN single point (8 atoms, 96 k-points): 5 s on 4 vCPUs (AMD EPYC 9R45).", "Our DFT code, HSE06 single point with band energies (8 atoms, 108 k-points, bands at 1 k-point): 26 s on 16 vCPUs (AMD EPYC).", "Our DFT code, r²SCAN single point with band energies (8 atoms, 225 k-points, bands at 4 k-points): 7 s on 4 vCPUs (Intel Xeon 6975P-C).", "Our DFT code, r²SCAN DFPT Γ-point phonons, permittivity and Born charges with their ground state (8 atoms, 160 k-points, further k-points of its own for the field's response): 1.8 min on 4 vCPUs (AMD EPYC 9R45).", "pydefect, finite-size charge corrections, 7 runs: 2 to 3 s each on 4 vCPUs, summing to 16 s.", "Its runs, timed or not, include those on the perfect crystal, and the semilocal search for the defect's structures."]}}